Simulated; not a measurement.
{"formula": "Bi2Fe4O9", "space_group": "Pbam", "property": "orbital make-up of the electronic states", "method": {"name": "r²SCAN+U (U = 2.5 eV on Fe), with Löwdin's projections of the states", "program": "our DFT code", "known_error": "In our tests on eleven compounds of Cr to Ni, VASP's U, which acts on other orbitals than our DFT code's, gave the d states 1 to 9 points more of the valence edge, in one made the lowest empty state another band's, and moved the d states' centre up by up to 0.4 eV and the anion's p down by up to 0.6 in the five where those were compared, while another choice of orbitals often changes a share by 10 to 60% of itself."}, "notes": ["Our DFT code projects the states on free atoms' orbitals, made orthogonal by Löwdin's method, and our own script averages over energy, so counts and shares are approximate.", "A shell's centre is the mean energy of the middle 80% of its filled states, over all its element's atoms, and its marks are the means around their 10% and 90% points. Its count includes its share of the bonds, so a formally empty shell has one too.", "What a shell has below the lowest energy that is counted, as in the 2s bands of N, O and F, is left out, so its count can be short.", "Energies are from the valence-band top, and states are counted down to −12 eV, or −17 for Bi 6s. A shell may have gaps between its marks, so its centre is a mean and needn't be a level. Weight in a distant band can pull a mark far out, and the centre too.", "The U lowers the filled states of the shell that it acts on and raises the empty ones, so these figures depend on its size.", "The shares of the highest filled and the lowest empty state are means over any states that are degenerate with them. Those within 0.3 eV can differ, since a flatter band nearby can outweigh that state.", "The rest of the states lies in shells that aren't named, such as most elements' outer s, or in no orbital, as between the atoms. Most metals' empty p shells aren't projected on, so their neighbours' counts and shares take in part of that weight.", "These states are calculated without spin–orbit coupling, which would split Bi 6p.", "The remaining notes are on the crystal's structure and ground state.", "A non-collinear magnetic order, of which none was calculated, may be lower.", "In our tests on oxides, the gap in r²SCAN with a U missed measured ones by 0.5 eV on average, and was about as often too wide as too narrow.", "r²SCAN+U can choose the wrong magnetic order, or give one to a crystal that really has none."], "caution": "The crystal's structure or ground state is in some doubt; see the notes after the results.", "structure": {"cell": {"a": 8.034, "b": 8.462, "c": 6.036}, "sites": [["Bi", "4g", 0.1795, 0.3245, 0], ["Fe", "4e", 0, 0, 0.2592], ["Fe", "4h", 0.1474, 0.6638, 0.5], ["O", "2d", 0, 0.5, 0.5], ["O", "4g", 0.1504, 0.0692, 0], ["O", "4h", 0.1339, 0.0932, 0.5], ["O", "8i", 0.1304, 0.7939, 0.2415]], "relaxed_in": "r²SCAN+U (U = 2.5 eV on Fe)", "starting_structure": "a measured one from the Crystallography Open Database"}, "values": {"filled_shells": {"Bi 6s": {"electrons_per_atom": 1.7, "centre_eV": -8.3, "lower_mark_eV": -9.9, "upper_mark_eV": -1.6}, "Bi 6p": {"electrons_per_atom": 1.4, "centre_eV": -3.42, "lower_mark_eV": -5.7, "upper_mark_eV": -1.1}, "Fe 3d": {"electrons_per_atom": 5.7, "centre_eV": -5.33, "lower_mark_eV": -6.7, "upper_mark_eV": -1.4}, "O 2p": {"electrons_per_atom": 5.1, "centre_eV": -2.68, "lower_mark_eV": -5.7, "upper_mark_eV": -0.7}}, "shares_within_0.3_eV_of_the_valence_band_top_percent": {"O 2p": 76, "Fe 3d": 19, "Bi 6s": 1, "Bi 6p": 1, "the rest": 2}, "shares_within_0.3_eV_of_the_conduction_band_bottom_percent": {"Fe 3d": 89, "O 2p": 6, "Bi 6p": 3, "the rest": 2}, "shares_of_the_highest_filled_state_percent": {"O 2p": 77, "Fe 3d": 19, "Bi 6s": 1, "Bi 6p": 1, "the rest": 2}, "shares_of_the_lowest_empty_state_percent": {"Fe 3d": 90, "Bi 6p": 5, "O 2p": 4, "the rest": 2}}, "ground_state": {"method": "r²SCAN+U", "program": "our DFT code", "energy_above_hull_meV_per_atom": 0, "magnetic_order": "antiferromagnetic"}, "notes_on_the_results": {"notes": ["The remaining notes are on the crystal's structure and ground state.", "In its magnetic order, a distortion shifts atoms by up to 0.01 Å, which is averaged out in the structure that is given."]}, "run_times": {"this_property": ["Our DFT code, r²SCAN+U single point with density of states (60 atoms, 3×3×3 k-mesh, 252-point k-mesh for the density of states, spin-polarised): 9.1 min on 16 vCPUs (AMD EPYC)."]}}